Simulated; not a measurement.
{"title": "GaH(g) + NH₂* → NH(GaH₂)*, at a surface Ga atom on otherwise H-covered GaN(0001)", "sort": "insertion in a surface bond", "process": "epitaxy on GaN from the vapour, or its doping, pretreatment or contamination", "equation": "GaH(g) + NH₂* → NH(GaH₂)*", "surface": "H-covered GaN(0001): the face that ends in Ga. Three top atoms in four bear H, except at the reacting site. The site is two neighbouring top atoms (Ga and Ga), of which the first bears NH₂ and the second H. The step takes place at the first of those two atoms. In the equation, * marks a group on the surface.", "molecules": ["gallium monohydride"], "series": [{"series": "insertion in a surface bond, as the reaction changes (crystal: GaN; face: (0001); cover of the other sites: H; other atom's group: H; at a surface Ga atom, with one top atom in four uncovered)", "what_changes": "the reaction", "here": "GaH(g) + NH₂* → NH(GaH₂)*"}, {"series": "insertion in a surface bond, as the crystal changes (reaction: GaH(g) + NH₂* → NH(GaH₂)*; face: (0001); cover of the other sites: H; other atom's group: H)", "what_changes": "the crystal", "here": "GaN, at a surface Ga atom, with one top atom in four uncovered"}], "method": {"slab": "The slab has 8 atomic layers, and was built at the bulk's r²SCAN+rVV10 lattice constants. Its lowest two layers are held, as is the underside's ending of H on three dangling bonds in four and BF₃ on the fourth. The top's reconstruction and cover were chosen, and weren't tested against others. For this record DFT relaxed all but the 45 held atoms of the slab's 128 (Ga₄₈B₃N₄₉H₁₉F₉), in a periodic cell of 11.01 by 11.01 Å at 120° (1.05 nm²) that is 27.5 Å high.", "dft": "Plane-wave PAW DFT in our DFT code, with a cutoff of 570 eV (around which the plane waves fade out), a 2×2 mesh of k-points shifted from Γ by 0.5 and 0.5 of a step, Gaussian smearing of 0.02 eV and a dipole correction. Each gas is one molecule in a box, at the same cutoff. Structures were converged on r²SCAN+rVV10's own forces, to 0.03 eV/Å unless a doubt says otherwise, by our optimiser, in which a learned potential only chooses the next point. Each energy is then a single point with a search for lower electronic states, magnetic ones included. The values in HSE06-D3(BJ), rev-vdW-DF2, RPBE and ωB97M-V are such single points on r²SCAN+rVV10's structures, and not those methods' own minima or saddles. RPBE has no dispersion term, so can put a state that dispersion binds, as it does a large adsorbed molecule, far too high.", "search": "Paths were searched with the potential PET-MAD (PET-MAD-S 1.6, learned from r²SCAN without spin), with D3(BJ) added. From 2 choices of reacting atoms it relaxed 112 poses with the bonds half made, tried to climb from 19 of them to saddles, and drove the bonds from 10 other starts, and found 7 paths, repeats included. 3 of the lowest paths were then tried in DFT. The record gives one that runs downhill from the gas if there is one, and otherwise the lowest, preferring those without side reactions. Each saddle has a negative curvature in DFT, and was followed down on both sides. A lower path, or another reaction altogether, may exist. Any barrier between the gas and the path's start wasn't searched for in DFT.", "zero_point_terms": "They are harmonic, from the vibrations of 6 atoms at and around the reacting bonds, with all the others held. Each is for r²SCAN+rVV10's own states, and needn't suit a method whose value is between others.", "warnings": "The optimiser's points go through the program's interface for dynamics, which can warn of a trajectory's energy whenever the search jumps to an unrelated structure. A real change of electronic state at a given structure shows against its single point, and is then listed as a doubt."}, "known_errors": ["This sort of step hasn't been checked against measurements. Where 17 of our saddles' energies from the gas were set against experiments, mostly for small molecules on silicon and metals, r²SCAN+rVV10 was off by 0.38 eV on average (70% of their mean size), and too low in 16. On the same structures the error was 0.30 eV (55%) in rev-vdW-DF2, 0.28 eV (51%) in RPBE.", "In 94 random steps of this kind, a second search with two to four times the tries found a path more than 0.1 eV lower, or one with no barrier, in 6, where barriers averaged 1.0 eV. Six slower ones hadn't ended, and neither search can find a mechanism that wasn't among its routes.", "On our structures, mostly of non-metals, VASP's single points repeated 133 of r²SCAN+rVV10's barriers to 0.008 eV on average (1% of their mean size), and 159 reaction energies to 0.012 eV (1%). A finer k-mesh moved such values by under 0.01 eV on average (under 1%), and by 0.17 eV at most.", "Energies are electronic ones, extrapolated to no smearing, with no zero-point, thermal or entropy terms and no spin–orbit coupling. They hold for this slab and coverage, and the slab's size wasn't varied for this case."], "doubts": ["Some of these results are doubtful; see the notes after them."], "reacting_bonds": {"site_and_mechanism": "the Ga atom enters the N–H bond", "bonds_to_form": ["Ga129–N126", "Ga129–H128"], "bonds_to_break": ["N126–H128"]}, "outcome": "One saddle was found on the path.", "values": [{"quantity": "barrier", "definition": "The energy of the saddle less that of the path's start.", "eV": {"r²SCAN+rVV10": 2.63, "HSE06-D3(BJ)": 2.76, "rev-vdW-DF2": 2.56, "RPBE": 2.58, "ωB97M-V": 2.95}, "agreement": "The slab's 4 methods with dispersion span 0.39 eV, or 15% of r²SCAN+rVV10's value.", "zero_point_term_to_add_eV": {"r²SCAN+rVV10": -0.18}}, {"quantity": "saddle's energy from the gas", "definition": "The energy of the saddle less that of the reactants apart. It's negative where the saddle lies below the gas's level.", "eV": {"r²SCAN+rVV10": -0.5, "HSE06-D3(BJ)": -0.35, "rev-vdW-DF2": -0.08, "RPBE": 0.41, "ωB97M-V": 0.11}, "agreement": "The slab's 4 methods with dispersion disagree on the sign, and span 0.61 eV, or 122% of r²SCAN+rVV10's value. RPBE, without dispersion, has the opposite sign to r²SCAN+rVV10.", "zero_point_term_to_add_eV": {"r²SCAN+rVV10": -0.06}}, {"quantity": "reverse barrier", "definition": "The energy of the saddle less that of the path's end.", "eV": {"r²SCAN+rVV10": 1.77, "HSE06-D3(BJ)": 1.82, "rev-vdW-DF2": 1.64, "RPBE": 1.66, "ωB97M-V": 2.01}, "agreement": "The slab's 4 methods with dispersion span 0.37 eV, or 21% of r²SCAN+rVV10's value.", "zero_point_term_to_add_eV": {"r²SCAN+rVV10": -0.04}}, {"quantity": "adsorption energy", "definition": "The energy of the path's start less that of the reactants apart. It's negative where the gas binds. The value includes a change of the surface's own, in which Ga1–N126 parted. Only places near the reacting sites were searched.", "eV": {"r²SCAN+rVV10": -3.13, "HSE06-D3(BJ)": -3.11, "rev-vdW-DF2": -2.64, "RPBE": -2.17, "ωB97M-V": -2.84}, "agreement": "The slab's 4 methods with dispersion agree on the sign, and span 0.49 eV, or 16% of r²SCAN+rVV10's value. RPBE, without dispersion, has the same sign as r²SCAN+rVV10.", "zero_point_term_to_add_eV": {"r²SCAN+rVV10": 0.13}}, {"quantity": "reaction energy", "definition": "The energy of the path's end less that of the reactants apart. It's negative where the step releases energy. The product is the minimum in which this path ends, and may not be the lowest.", "eV": {"r²SCAN+rVV10": -2.27, "HSE06-D3(BJ)": -2.17, "rev-vdW-DF2": -1.71, "RPBE": -1.25, "ωB97M-V": -1.9}, "agreement": "The slab's 4 methods with dispersion agree on the sign, and span 0.56 eV, or 25% of r²SCAN+rVV10's value. RPBE, without dispersion, has the same sign as r²SCAN+rVV10.", "zero_point_term_to_add_eV": {"r²SCAN+rVV10": -0.02}}], "rate_constants": {"about": "log₁₀ of rates in s⁻¹ over one saddle at one site, by harmonic transition-state theory. Each takes its method's energies, and r²SCAN+rVV10's quantum vibrations of the atoms that the zero-point terms cover, with those under 50 cm⁻¹ raised to that. The spread is that of the methods with dispersion. It isn't the whole error, since tunnelling, other paths, anharmonic motion and the other atoms' entropy are left out. None is given where a barrier is too low for the theory, or from a molecule that the method binds by under 3kT. They haven't been checked against measurements, and aren't rates of growth or etching.", "tables": [{"of": "From the gas over the saddle. It's for a free site and an ideal gas at 1 Torr, and holds while adsorbed molecules mostly desorb again. None is given where they would mostly fill the site.", "rates": [{"celsius": 900, "log10_per_second": {"r²SCAN+rVV10": null, "HSE06-D3(BJ)": null, "rev-vdW-DF2": 2.9, "RPBE": 0.8, "ωB97M-V": null}}, {"celsius": 1100, "log10_per_second": {"r²SCAN+rVV10": null, "HSE06-D3(BJ)": null, "rev-vdW-DF2": 2.9, "RPBE": 1.1, "ωB97M-V": 2.2}}]}, {"of": "From the path's start over the saddle. The molecule can desorb instead, so this doesn't rank gases by how readily they react.", "rates": [{"celsius": 700, "log10_per_second": {"r²SCAN+rVV10": 0.4, "HSE06-D3(BJ)": -0.3, "rev-vdW-DF2": 0.7, "RPBE": 0.6, "ωB97M-V": -1.3}, "spread_in_decades": 2.0}, {"celsius": 900, "log10_per_second": {"r²SCAN+rVV10": 2.6, "HSE06-D3(BJ)": 2.0, "rev-vdW-DF2": 2.9, "RPBE": 2.8, "ωB97M-V": 1.2}, "spread_in_decades": 1.7}, {"celsius": 1100, "log10_per_second": {"r²SCAN+rVV10": 4.2, "HSE06-D3(BJ)": 3.7, "rev-vdW-DF2": 4.4, "RPBE": 4.4, "ωB97M-V": 3.0}, "spread_in_decades": 1.4}]}, {"of": "Backwards from the path's end over the saddle.", "rates": [{"celsius": 700, "log10_per_second": {"r²SCAN+rVV10": 3.9, "HSE06-D3(BJ)": 3.6, "rev-vdW-DF2": 4.5, "RPBE": 4.4, "ωB97M-V": 2.6}, "spread_in_decades": 1.9}, {"celsius": 900, "log10_per_second": {"r²SCAN+rVV10": 5.4, "HSE06-D3(BJ)": 5.2, "rev-vdW-DF2": 6.0, "RPBE": 5.9, "ωB97M-V": 4.4}, "spread_in_decades": 1.6}, {"celsius": 1100, "log10_per_second": {"r²SCAN+rVV10": 6.5, "HSE06-D3(BJ)": 6.3, "rev-vdW-DF2": 7.0, "RPBE": 6.9, "ωB97M-V": 5.6}, "spread_in_decades": 1.4}]}]}, "states": {"about": "All of these are r²SCAN+rVV10's, unless a key names another method. An atom's number is its place in the cell, and a bonded neighbour is any atom within about 1.3 times the sum of the covalent radii, which at a saddle can be a mere contact. Energies count from the surface before the step, with any arriving gas far away. An imaginary wavenumber is from DFT's curvature along a direction that the optimiser's model gave, so its size is a lower limit. Stiff vibrations are the harmonic ones above 1300 cm⁻¹, of the atoms around the reacting bonds alone. A slab's gap and edges are those of the whole thin slab at its k-points, surface states and underside included, so they aren't the material's own. Those points omit Γ, so they can overstate even the slab's gap, and serve only to compare states. Where a molecule has no bound empty level, its LUMO is a state of its box. The dipole is the whole cell's, and is positive where its positive end is on top.", "in_order": [{"state": "the surface before the step", "is": "a minimum", "lengths_Å": {"N126–H128": 1.02}, "stiff_vibrations_per_cm": [1543, 3430, 3526], "bonded_neighbours_Å": {"N126": "H128 1.02, H127 1.02, Ga6 2.08, Ga1 2.09", "H128": "N126 1.02"}, "bader_charges_e": {"N126": -1.3, "H128": 0.4}, "gap_eV": {"r²SCAN+rVV10": 3.23, "HSE06-D3(BJ)": 4.12}, "band_edges_from_the_vacuum_eV": {"r²SCAN+rVV10": {"highest_filled": -6.6, "lowest_empty": -3.37}, "HSE06-D3(BJ)": {"highest_filled": -7.12, "lowest_empty": -3.0}}, "dipole_e_Å": 0.96}, {"state": "the arriving gas", "is": "a molecule of GaH", "stiff_vibrations_per_cm": [1589], "bonded_neighbours_Å": {"Ga129": "H130 1.67"}, "bader_charges_e": {"Ga129": 0.51}, "homo_lumo_gap_eV": {"r²SCAN+rVV10": 3.02, "HSE06-D3(BJ)": 3.52}}, {"state": "the path's start", "is": "a minimum", "energy_eV": -3.13, "lengths_Å": {"Ga129–N126": 2.06, "Ga129–H128": 2.58, "N126–H128": 1.02}, "stiff_vibrations_per_cm": [1556, 1966, 3446, 3520], "bonded_neighbours_Å": {"N126": "H127 1.02, H128 1.02, Ga6 1.96, Ga129 2.06", "H128": "N126 1.02", "Ga129": "H130 1.55, H119 1.93, N126 2.06, Ga1 2.44"}, "bader_charges_e": {"N126": -1.31, "H128": 0.4, "Ga129": 0.85, "sum over the atoms from the gas": 0.5}, "gap_eV": {"r²SCAN+rVV10": 2.88, "HSE06-D3(BJ)": 3.59}, "dipole_e_Å": 0.97, "other_bonds_since_the_reactants": "Ga1–Ga129 and H119–Ga129 formed, and Ga1–N126 parted"}, {"state": "the saddle", "is": "a saddle", "energy_eV": -0.5, "lengths_Å": {"Ga129–N126": 1.93, "Ga129–H128": 1.71, "N126–H128": 1.55}, "angles_deg": {"H128–N126–Ga129": 58, "N126–H128–Ga129": 72}, "imaginary_wavenumber_per_cm": 1345, "stiff_vibrations_per_cm": [1558, 2047, 3521], "bonded_neighbours_Å": {"N126": "H127 1.02, Ga6 1.89, Ga129 1.93", "H128": "Ga129 1.71, Ga1 1.89", "Ga129": "H130 1.53, H128 1.71, H119 1.73, N126 1.93"}, "bader_charges_e": {"N126": -1.37, "H128": -0.11, "Ga129": 1.21, "sum over the atoms from the gas": 0.91}, "gap_eV": {"r²SCAN+rVV10": 2.33, "HSE06-D3(BJ)": 3.03}, "dipole_e_Å": 0.97, "other_bonds_since_the_reactants": "Ga1–H128 and H119–Ga129 formed, and Ga1–N126 parted"}, {"state": "the path's end", "is": "a minimum", "energy_eV": -2.27, "lengths_Å": {"Ga129–N126": 1.81, "Ga129–H128": 1.8, "N126–H128": 2.89}, "stiff_vibrations_per_cm": [1584, 2063, 3562], "bonded_neighbours_Å": {"N126": "H127 1.01, Ga129 1.81, Ga6 1.86", "H128": "Ga1 1.67, Ga129 1.80", "Ga129": "H130 1.53, H119 1.78, H128 1.80, N126 1.81"}, "bader_charges_e": {"N126": -1.48, "H128": -0.46, "Ga129": 1.37, "sum over the atoms from the gas": 1.06}, "gap_eV": {"r²SCAN+rVV10": 2.78, "HSE06-D3(BJ)": 3.74}, "dipole_e_Å": 0.91, "other_bonds_since_the_reactants": "Ga1–H128 and H119–Ga129 formed, and Ga1–N126 parted"}]}, "structures": {"about": "Positions in Å of the reacting groups and the atoms that hold them, with the vacuum along +z. The slab is periodic in its plane, so two bonded atoms may be printed a cell apart. The minima and saddles are r²SCAN+rVV10's.", "the path's start": "Ga1 3.69 0.01 16.50; Ga6 3.66 3.15 16.35; H119 6.11 1.46 18.00; N126 3.77 2.90 18.29; H127 4.40 3.55 18.74; H128 2.85 3.04 18.72; Ga129 4.36 0.95 18.64; H130 4.71 0.86 20.15", "the saddle": "Ga1 3.69 0.01 16.48; Ga6 3.65 3.14 16.42; H119 6.30 1.41 17.97; N126 3.70 2.64 18.24; H127 3.17 3.15 18.95; H128 3.31 1.17 17.92; Ga129 4.80 1.15 18.78; H130 5.05 0.68 20.21", "the path's end": "Ga1 3.69 -0.01 16.34; Ga6 3.64 3.16 16.44; H119 6.18 1.43 18.00; N126 3.84 2.96 18.27; H127 3.17 3.39 18.89; H128 3.94 0.08 17.99; Ga129 4.65 1.46 18.91; H130 4.96 0.90 20.29"}, "notes_on_the_results": {"doubts": ["As relaxed, the surface differs from the surface as it was built and described: it has gained 1 Ga–N bond.", "As the surface before the step was relaxed, Ga1–N126 formed, so it may differ from its description."]}, "run_times": ["relaxations with the learned potential PET-MAD and D3(BJ) (128 atoms): 127 s on 8 vCPUs (AMD EPYC).", "search for the step's paths with the learned potential PET-MAD and D3(BJ) (130 atoms): 4,037 s on 16 vCPUs (AMD EPYC).", "r²SCAN+rVV10 relaxation in our DFT code, with the learned potential PET-MAD choosing the steps, 3 runs (128 to 130 atoms): 85 to 246 s each on 16 vCPUs (AMD EPYC).", "r²SCAN+rVV10 single point in our DFT code, with a search for lower electronic states, 6 runs (128 to 130 atoms): 173 to 554 s each on 16 vCPUs (AMD EPYC, Intel Xeon).", "r²SCAN+rVV10 relaxation of a molecule in our DFT code, with the learned potential PET-MAD choosing the steps (2 atoms): 35 s on 8 vCPUs (AMD EPYC).", "r²SCAN+rVV10 single point of a molecule in our DFT code, with a search for lower electronic states (2 atoms): 52 s on 8 vCPUs (AMD EPYC).", "r²SCAN+rVV10 search for saddles and their ends in our DFT code, with the learned potential PET-MAD choosing the steps (130 atoms): 1,193 s on 16 vCPUs (AMD EPYC).", "rev-vdW-DF2 single point of a molecule in our DFT code, with a search for lower electronic states (2 atoms): 16 s on 8 vCPUs (AMD EPYC).", "RPBE single point of a molecule in our DFT code, with a search for lower electronic states (2 atoms): 9 s on 8 vCPUs (AMD EPYC).", "HSE06-D3(BJ) single point of a molecule in our DFT code, with a search for lower electronic states (2 atoms): 16 s on 8 vCPUs (AMD EPYC).", "ωB97M-V single point of a molecule in our DFT code, with a search for lower electronic states (2 atoms): 58 s on 8 vCPUs (AMD EPYC).", "rev-vdW-DF2 single point in our DFT code, with a search for lower electronic states (128 atoms): 123 s on 16 vCPUs (AMD EPYC).", "RPBE single point in our DFT code, with a search for lower electronic states (128 atoms): 134 s on 16 vCPUs (AMD EPYC).", "HSE06-D3(BJ) single point in our DFT code, with a search for lower electronic states (128 atoms): 30 s on one H200.", "ωB97M-V single point in our DFT code, with a search for lower electronic states (128 atoms): 59 s on one H200.", "rev-vdW-DF2 single points on 3 structures in our DFT code, with a search for lower electronic states (130 atoms): 417 s on 16 vCPUs (AMD EPYC).", "RPBE single points on 3 structures in our DFT code, with a search for lower electronic states (130 atoms): 377 s on 16 vCPUs (AMD EPYC).", "HSE06-D3(BJ) single points on 3 structures in our DFT code, with a search for lower electronic states (130 atoms): 74 s on one H200.", "ωB97M-V single points on 3 structures in our DFT code, with a search for lower electronic states (130 atoms): 183 s on one H200.", "r²SCAN+rVV10 force constants by finite differences in our DFT code, 4 runs (128 to 130 atoms): 488 to 781 s each on 16 vCPUs (AMD EPYC).", "r²SCAN+rVV10 force constants by finite differences in our DFT code (2 atoms): 32 s on 8 vCPUs (AMD EPYC)."]}